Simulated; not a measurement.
{"formula": "KMgSbTe3", "space_group": "P2_1/m", "property": "Bader charges", "method": {"name": "r²SCAN+rVV10, with Bader's analysis of the density", "program": "our DFT code", "known_error": "In our tests on over 100 crystals, our DFT code's and VASP's mean charges of an element differed by 0.01 e in the median, and by about 0.3 e at most, in perchlorates, where our DFT code's match a calculation with all the electrons."}, "notes": ["Sites are numbered by element in the order of the structure's list, and are given only where an element's atoms differ by 0.05 e or more.", "A Bader charge is not an oxidation state: in a salt it's usually smaller, and in an alloy it also counts how the atoms share the space.", "Our own script averages the atoms' charges, and gives any maximum of the density on a bond between two like atoms of a non-metal or metalloid to those atoms.", "The values leave out spin–orbit coupling.", "The remaining notes are on the crystal's structure and ground state.", "The gap in r²SCAN+rVV10 is typically 20 to 30% too narrow, by our tests.", "With spin–orbit coupling a gap in r²SCAN+rVV10 is usually too narrow, so it needn't be nearer the real one than the gap without."], "structure": {"cell": {"a": 9.566, "b": 4.472, "c": 10.385, "beta": 105.91}, "sites": [["K", "2e", 0.203, 0.25, 0.2439], ["Mg", "2e", 0.0892, 0.25, 0.612], ["Sb", "2e", 0.6696, 0.25, 0.123], ["Te", "2e", 0.1125, 0.25, 0.885], ["Te", "2e", 0.5461, 0.25, 0.8404], ["Te", "2e", 0.7867, 0.25, 0.4754]], "relaxed_in": "r²SCAN+rVV10", "starting_structure": "a calculated one from the Alexandria database"}, "values": {"mean_charges_e": {"K": 0.81, "Mg": 1.59, "Sb": 0.68, "Te": -1.03}, "charges_of_unlike_sites_e": {"Te1": -0.96, "Te2": -0.61, "Te3": -1.52}, "mean_basin_volumes_Å3": {"K": 23.0, "Mg": 7.2, "Sb": 25.9, "Te": 50.3}}, "ground_state": {"method": "r²SCAN+rVV10", "program": "our DFT code", "energy_above_hull_meV_per_atom": 11, "magnetic_order": "none"}, "notes_on_the_results": {"notes": ["The basins leave out 3% of the cell, where the density is under 0.001 electrons per bohr³."]}, "run_times": {"this_property": ["Our DFT code, r²SCAN+rVV10 single point with Bader charges (12 atoms, 90 k-points): 30 s on 16 vCPUs (Intel Xeon)."]}}